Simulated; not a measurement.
{"formula": "FeSi", "space_group": "Pm-3m", "property": "a calculation that gave no result", "of": {"calculation": "a random alloy's supercell", "settings": {"element": "Si", "by": "Rh", "share": 0.25}}, "method": {"name": "a random alloy's supercell, for the crystal as relaxed in r²SCAN", "program": "dft"}, "notes": ["The remaining notes are on the crystal's structure and ground state.", "r²SCAN puts the magnetic metals Cr, Fe and Co too low in energy beside many of their compounds, so one that has been made can seem unstable, most of all where that element is among its competing phases."], "structure": {"cell": {"a": 2.727}, "sites": [["Fe", "1a", 0, 0, 0], ["Si", "1b", 0.5, 0.5, 0.5]], "relaxed_in": "r²SCAN", "starting_structure": "a calculated one from the Materials Cloud three-dimensional crystals database, as copied in the data set Massive Atomic Diversity"}, "ground_state": {"method": "r²SCAN", "program": "dft", "energy_above_hull_meV_per_atom": 7, "magnetic_order": "none"}, "notes_on_the_results": {"notes": ["It was stopped before it finished.", "The remaining notes are on the crystal's structure and ground state.", "The crystal lies 7 meV per atom above another structure of this formula, one from the Materials Project in space group P2_13."]}, "run_times": {"this_calculation": ["The learned potential PET-OMat, first guess at the structure, which DFT may not use (2 atoms): 11 s on 4 vCPUs (AMD EPYC).", "r²SCAN single point, 9 runs: from 5 s (2 atoms, 500 k-points, spin-polarised) to 18 s (8 atoms, 512 k-points, spin-polarised, light settings) on 4 vCPUs (AMD EPYC), summing to 79 s.", "r²SCAN relaxation, 4 runs (spin-polarised): from 4 s (4 atoms, 9×9×9 k-mesh, 4 steps) to 17 s (2 atoms, 8,788 k-points, 4 steps) on 4 vCPUs (AMD EPYC), summing to 41 s.", "r²SCAN relaxation (4 atoms, 16×16×16 k-mesh, spin-polarised, 5 steps): 11 s on 16 vCPUs (AMD EPYC).", "r²SCAN single point with band energies (2 atoms, 8,788 k-points, bands at 288 k-points, spin-polarised): 13 s on 4 vCPUs (AMD EPYC).", "The learned potential PET-OMat, relaxations of the shaken end members, with the choice of their supercell (60 atoms): 26 s on 4 vCPUs (AMD EPYC).", "icet and the learned potential PET-OMat, search for a special quasirandom structure, and its relaxation to start DFT from (60 atoms): 65 s on 4 vCPUs (AMD EPYC).", "r²SCAN relaxation, with its SCF unconverged, 2 runs (60 atoms, 64 k-points, spin-polarised): 61 min to 2.1 h each on 16 vCPUs (AMD EPYC).", "r²SCAN relaxation, out of memory (60 atoms, 64 k-points, spin-polarised): 7 s on 32 vCPUs (AMD EPYC).", "Together these used 51 vCPU-hours."]}}